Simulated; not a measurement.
{"subject": "Diffusion of P along the coincidence interface of Ru(0001) with β-Si3N4(0001)", "series": ["Solutes and the host's own atoms diffusing along the coincidence interface of Ru(0001) with β-Si3N4(0001), in which the moving element changes", "Diffusion of P along interfaces of Ru (hcp), in which the liner or cap changes"], "method": "Plane-wave PAW r²SCAN, at a cutoff of 510 eV, with no spin–orbit coupling, zero-point energy, tunnelling or entropy. The periodic cell has 318 sites and one defect, 13.5 Å from its images. Its size is fixed, as are the atoms at its second interface, 12.5 Å away. The perfect crystal's cell has 96 sites, and meshes that are about as dense. A learned potential proposed the defect's forms and the hops between them, some of several atoms at once, from 4.5 Å into the Ru, where heights are negative, to 1.0 Å beyond the interface. The guest wasn't tried on the sites of the Si3N4 or inside that, where it may lie lower. An optimiser of ours then relaxed on r²SCAN's forces the forms that might be lowest, and the forms and saddles of the lowest routes, aiming at 0.03 eV/Å, on 2 k-points and with a Gaussian smearing of 0.25 eV. Those runs had no spin. It passed by those of the host's hops that the potential, corrected by the case's DFT results, put about 0.3 eV or more under their route's top. For some lesser hop it found only a path that stays under the route's top, and no saddle. Hops in which atoms pass from site to site in a ring round the cell were left out. Each relaxed hop was traced from end to end, in steps that move no atom by more than about 1 Å, so a short one may have no points but its ends and its top. No frequencies were calculated. Each energy is a single point on 16 k-points, with a search for lower electronic states, extrapolated from a smearing of 0.15 eV. There the program solves a few k-points and interpolates to the rest, and the search's trials take a coarser mesh. The other methods are such single points on r²SCAN's deciding structures, on 16 k-points, scaled to their own volume of Ru: PBEsol (480 eV, lengths × 0.9954) and RPBE (480 eV, lengths × 1.0116). Lengths, charges and moments are r²SCAN's. A route is a chain of hops that carries P on without end, at least partly along the named direction, and its migration barrier is its highest point over that defect's lowest form. A guest and its vacancy or extra atom travel together, within about half the cell's width, so routes on which they part are left out. Each activation energy counts from the lowest state in its own cell, so where the interface binds the mover it can have a higher one than the crystal and still carry more. An activation energy adds the cost of forming that defect from the lowest state of P in the same cell, with the host's atoms taken from or given to the perfect crystal.", "known_errors": "In random cases without a gap, a second search, twice as hard and on another potential, changed the easiest direction's value by 0.03 eV on average (2% of the mean value), and by over 0.1 eV in 4 of 32, and the other direction's by 0.02 eV on average (1% of the mean value), and by over 0.1 eV in 3 of 32. In tests, mostly of metals' grain boundaries, a new search in a cell of about twice the area changed the easiest direction's value by 0.15 eV on average (8% of the mean value), and by over 0.1 eV in 7 of 12, and the other direction's by 0.13 eV on average (6% of the mean value), and by over 0.1 eV in 3 of 11. One ordered boundary or interface at 0 K isn't a real one, which is more disordered and has many routes.", "lab_check": "This sort missed its lab check, of activation energies along wires' interfaces. Differences between liners or caps were off by 0.39 eV, or 128% of their measured size. Real liners and caps are often amorphous, and ours are crystals.", "clean_interface": {"method": "r²SCAN", "surface_cells_of_wire_and_partner": [25, 3], "angle_between_their_shortest_lattice_vectors_deg": 30.0, "wire_strain_percent": 0, "partner_principal_strains_percent": [2.6, 2.6], "wire_thickness_A": 12.5, "partner_thickness_A": 12.0, "wire_atoms_in_a_full_layer": 25, "wire_atoms_added_at_the_interface": 0, "wires_outer_layers": [{"atoms": 25, "spacing_from_the_partners_first_layer_A": 2.01}], "pairs_across_the_interface": {"Ru-N": {"shortest_A": 2.09, "within_2.6_A": {"pairs_per_nm2": 11.4, "mean_A": 2.26}}, "Ru-Si": {"shortest_A": 2.3, "within_3.08_A": {"pairs_per_nm2": 17.1, "mean_A": 2.69}}}, "work_of_separation_J_m2": 2.63, "work_of_parting_one_layer_within_the_wire_J_m2": 5.14, "found_by": "learned potentials' searches over translations and the number of the wire's atoms, with the lowest forms relaxed in r²SCAN. The orientation and termination were chosen, and the interface was kept sharp."}, "in_the_perfect_crystal": [{"defect": "P on a site", "searched": {"PET-MAD": {"starts": 5, "forms": 1}, "r²SCAN": {"forms": 1}}, "forms": [{"form": "A", "P": {"neighbours_A": {"Ru": [2.63, 2.63, 2.63, 2.63, 2.63, 2.64, 2.71, 2.72, 2.72, 2.72, 2.73, 2.73]}, "next_atom_beyond_those_A": 3.78, "Voronoi_volume_A3": 13.5, "from_the_nearest_Ru_site_A": 0.01, "Bader_charge_e": -0.37}, "over_the_lowest_form_eV": {"r²SCAN": 0.0}}], "lowest_form_over_the_lowest_state_of_P_here_eV": {"r²SCAN": 0.0, "PBEsol": 0.0, "RPBE": 0.0}}, {"defect": "P in place of Ru, with one Ru vacancy", "searched": {"PET-MAD": {"starts": 40, "forms": 12, "paths": 40}, "r²SCAN": {"forms": 3, "paths": 2, "further_tops_looked_at": 1}}, "forms": [{"form": "A", "P": {"neighbours_A": {"Ru": [2.57, 2.57, 2.58, 2.58, 2.66, 2.69, 2.69, 2.72, 2.72, 2.81, 2.81]}, "next_atom_beyond_those_A": 3.72, "Voronoi_volume_A3": 14.6, "from_the_nearest_Ru_site_A": 0.11, "Bader_charge_e": -0.38}, "emptiest_Ru_site_before_it_was_emptied": {"neighbours_A": {"Ru": [2.64, 2.64, 2.64, 2.64, 2.64, 2.64, 2.7, 2.7, 2.7, 2.7, 2.7, 2.7]}, "next_atom_beyond_those_A": 3.78, "Voronoi_volume_A3": 13.5}, "nearest_atom_to_that_site_now_A": 2.54, "P_to_that_A": 2.54, "over_the_lowest_form_eV": {"r²SCAN": 0.0}}, {"form": "B", "P": {"neighbours_A": {"Ru": [2.31, 2.32, 2.32, 2.32]}, "next_atom_beyond_those_A": 3.02, "Voronoi_volume_A3": 16.4, "from_the_nearest_Ru_site_A": 1.31, "Bader_charge_e": -0.11}, "emptiest_Ru_site_before_it_was_emptied": {"neighbours_A": {"Ru": [2.64, 2.64, 2.64, 2.64, 2.64, 2.64, 2.7, 2.7, 2.7, 2.7, 2.7, 2.7]}, "next_atom_beyond_those_A": 3.78, "Voronoi_volume_A3": 13.5}, "nearest_atom_to_that_site_now_A": 1.33, "P_to_that_A": 1.33, "over_the_lowest_form_eV": {"r²SCAN": 0.08}}, {"form": "C", "P": {"neighbours_A": {"Ru": [2.57, 2.58, 2.59, 2.59, 2.59, 2.6, 2.69, 2.7, 2.75, 2.85, 2.86]}, "next_atom_beyond_those_A": 3.66, "Voronoi_volume_A3": 14.4, "from_the_nearest_Ru_site_A": 0.16, "Bader_charge_e": -0.39}, "emptiest_Ru_site_before_it_was_emptied": {"neighbours_A": {"Ru": [2.64, 2.64, 2.64, 2.64, 2.64, 2.64, 2.7, 2.7, 2.7, 2.7, 2.7, 2.7]}, "next_atom_beyond_those_A": 3.78, "Voronoi_volume_A3": 13.5}, "nearest_atom_to_that_site_now_A": 2.61, "P_to_that_A": 2.71, "over_the_lowest_form_eV": {"r²SCAN": 0.09}}], "lowest_form_over_the_lowest_state_of_P_here_eV": {"r²SCAN": 2.3, "PBEsol": 2.54, "RPBE": 2.17}, "main_hops": [{"hop": 1, "between_forms": ["A", "B"], "atoms_that_move_A": [["P", 1.21]], "P_at_the_top": {"neighbours_A": {"Ru": [2.34, 2.35, 2.35, 2.35]}, "next_atom_beyond_those_A": 2.86, "Voronoi_volume_A3": 16.2, "Bader_charge_e": -0.17}, "top_over_its_two_ends_eV": {"r²SCAN": [0.1, 0.02]}, "top_over_the_lowest_form_eV": {"r²SCAN": 0.1}}, {"hop": 2, "between_forms": ["A", "C"], "atoms_that_move_A": [["Ru", 2.57]], "Ru_at_the_top": {"neighbours_A": {"P": [2.25], "Ru": [2.42, 2.54, 2.72, 2.74, 2.82]}, "next_atom_beyond_those_A": 2.93, "Voronoi_volume_A3": 17.3, "Bader_charge_e": 0.05}, "top_over_its_two_ends_eV": {"r²SCAN": [1.32, 1.23]}, "top_over_the_lowest_form_eV": {"r²SCAN": 1.32}}], "lowest_route_in_any_direction": {"hops_in_a_repeat": 8, "repeat_A": 4.26, "highest_hop": 2, "migration_barrier_eV": {"r²SCAN": 1.32, "PBEsol": 1.42, "RPBE": 1.18}}}, {"defect": "P as an interstitial, or on a site beside an interstitial Ru atom", "searched": {"PET-MAD": {"starts": 87, "forms": 15, "paths": 246}, "r²SCAN": {"forms": 2, "paths": 1, "further_tops_looked_at": 11}}, "forms": [{"form": "A", "P": {"neighbours_A": {"Ru": [2.13, 2.13, 2.13, 2.13, 2.13, 2.13]}, "next_atom_beyond_those_A": 3.34, "Voronoi_volume_A3": 9.7, "from_the_nearest_Ru_site_A": 1.89, "Bader_charge_e": 0.13}, "over_the_lowest_form_eV": {"r²SCAN": 0.0}}], "lowest_form_over_the_lowest_state_of_P_here_eV": {"r²SCAN": 3.06, "PBEsol": 3.37, "RPBE": 2.77}, "main_hops": [{"hop": 1, "between_forms": ["A", "A"], "atoms_that_move_A": [["P", 2.71]], "P_at_the_top": {"neighbours_A": {"Ru": [2.04, 2.07, 2.07, 2.17]}, "next_atom_beyond_those_A": 2.85, "Voronoi_volume_A3": 11.5, "Bader_charge_e": 0.52}}], "lowest_route_in_any_direction": {"hops_in_a_repeat": 1, "repeat_A": 2.7, "highest_hop": 1}}], "at_the_interface": [{"defect": "P on a site", "searched": {"PET-MAD": {"starts": 34, "forms": 18}, "r²SCAN": {"forms": 1}}, "forms": [{"form": "A", "P": {"height_A": -1.23, "neighbours_A": {"Ru": [2.43, 2.43, 2.43, 2.52, 2.52, 2.52, 2.79, 2.8, 2.81]}, "next_atom_beyond_those_A": 3.33, "Voronoi_volume_A3": 14.5, "from_the_nearest_Ru_site_A": 0.21, "Bader_charge_e": -0.28}, "over_the_lowest_form_eV": {"r²SCAN": 0.0}}], "lowest_form_over_the_lowest_state_of_P_here_eV": {"r²SCAN": 0.0, "PBEsol": 0.0, "RPBE": 0.0}}, {"defect": "P in place of Ru, with one Ru vacancy", "searched": {"PET-MAD": {"starts": 292, "forms": 285, "paths": 491}, "r²SCAN": {"forms": 19, "paths": 13, "further_tops_looked_at": 14}}, "forms": [{"form": "A", "P": {"height_A": -1.31, "neighbours_A": {"Ru": [2.35, 2.38, 2.43, 2.48, 2.5, 2.68]}, "next_atom_beyond_those_A": 3.02, "Voronoi_volume_A3": 16.4, "from_the_nearest_Ru_site_A": 0.35, "Bader_charge_e": -0.26}, "emptiest_Ru_site_before_it_was_emptied": {"height_A": -1.02, "neighbours_A": {"Ru": [2.55, 2.57, 2.61, 2.61, 2.61, 2.62, 2.68, 2.82, 2.85], "N": [3.03, 3.07], "Si": [3.04]}, "next_atom_beyond_those_A": 3.55, "Voronoi_volume_A3": 15.1}, "nearest_atom_to_that_site_now_A": 2.44, "P_to_that_A": 2.44, "over_the_lowest_form_eV": {"r²SCAN": 0.0}}, {"form": "B", "P": {"height_A": -1.26, "neighbours_A": {"Ru": [2.36, 2.42, 2.43, 2.49, 2.53, 2.75, 2.77, 2.84]}, "next_atom_beyond_those_A": 3.32, "Voronoi_volume_A3": 15.9, "from_the_nearest_Ru_site_A": 0.24, "Bader_charge_e": -0.29}, "emptiest_Ru_site_before_it_was_emptied": {"height_A": -0.91, "neighbours_A": {"N": [2.38, 2.84], "Si": [2.49, 2.83], "Ru": [2.58, 2.6, 2.61, 2.68, 2.7, 2.71, 2.73, 2.83, 2.87]}, "next_atom_beyond_those_A": 3.63, "Voronoi_volume_A3": 13.4}, "nearest_atom_to_that_site_now_A": 2.48, "P_to_that_A": 2.68, "over_the_lowest_form_eV": {"r²SCAN": 0.0}}, {"form": "C", "P": {"height_A": -1.14, "neighbours_A": {"Si": [2.3], "Ru": [2.43, 2.47, 2.51, 2.57, 2.57, 2.64, 2.81]}, "next_atom_beyond_those_A": 3.07, "Voronoi_volume_A3": 14.0, "from_the_nearest_Ru_site_A": 0.2, "Bader_charge_e": -0.77}, "emptiest_Ru_site_before_it_was_emptied": {"height_A": -1.07, "neighbours_A": {"N": [2.23], "Si": [2.38], "Ru": [2.52, 2.59, 2.62, 2.65, 2.68, 2.7, 2.78, 2.82, 2.82]}, "next_atom_beyond_those_A": 3.02, "Voronoi_volume_A3": 13.0}, "nearest_atom_to_that_site_now_A": 2.08, "P_to_that_A": 2.76, "over_the_lowest_form_eV": {"r²SCAN": 0.05}}, {"form": "D", "P": {"height_A": -1.35, "neighbours_A": {"Ru": [2.37, 2.37, 2.39, 2.51, 2.58, 2.73, 2.82, 2.85]}, "next_atom_beyond_those_A": 3.08, "Voronoi_volume_A3": 15.8, "from_the_nearest_Ru_site_A": 0.43, "Bader_charge_e": -0.29}, "emptiest_Ru_site_before_it_was_emptied": {"height_A": -1.18, "neighbours_A": {"Si": [2.3], "Ru": [2.5, 2.52, 2.55, 2.63, 2.64, 2.65, 2.67, 2.69, 2.83]}, "next_atom_beyond_those_A": 3.07, "Voronoi_volume_A3": 13.3}, "nearest_atom_to_that_site_now_A": 2.17, "P_to_that_A": 2.73, "over_the_lowest_form_eV": {"r²SCAN": 1.06}}, {"form": "E", "P": {"height_A": -1.22, "neighbours_A": {"Ru": [2.3, 2.3, 2.43, 2.44, 2.5, 2.56, 2.71, 2.96], "N": [2.85]}, "next_atom_beyond_those_A": 3.38, "Voronoi_volume_A3": 14.0, "from_the_nearest_Ru_site_A": 0.49, "Bader_charge_e": -0.21}, "emptiest_Ru_site_before_it_was_emptied": {"height_A": -1.18, "neighbours_A": {"Si": [2.3], "Ru": [2.5, 2.52, 2.55, 2.63, 2.64, 2.65, 2.67, 2.69, 2.83]}, "next_atom_beyond_those_A": 3.07, "Voronoi_volume_A3": 13.3}, "nearest_atom_to_that_site_now_A": 1.52, "P_to_that_A": 2.86, "host_atoms_well_off_their_sites": 1, "over_the_lowest_form_eV": {"r²SCAN": 1.11}}], "lowest_form_over_the_lowest_state_of_P_here_eV": {"r²SCAN": 1.15, "PBEsol": 1.4, "RPBE": 1.0}, "main_hops": [{"hop": 1, "between_forms": ["one that isn't listed", "one that isn't listed"], "atoms_that_move_A": [["Ru", 2.01], ["P", 0.91]], "P_at_the_top": {"height_A": -1.22, "neighbours_A": {"Ru": [2.32, 2.38, 2.44, 2.44, 2.45, 2.51, 2.64, 3.01], "N": [2.74]}, "next_atom_beyond_those_A": 3.43, "Voronoi_volume_A3": 13.8, "Bader_charge_e": -0.22}, "top_over_the_lowest_form_eV": {"r²SCAN": 2.26}}, {"hop": 2, "between_forms": ["D", "one that isn't listed"], "atoms_that_move_A": [["Ru", 2.74], ["Ru", 2.6]], "Ru_at_the_top": {"height_A": -1.01, "neighbours_A": {"N": [2.19], "Si": [2.27], "P": [2.27]}, "next_atom_beyond_those_A": 2.51, "Voronoi_volume_A3": 14.2, "Bader_charge_e": -0.11}, "top_over_the_lowest_form_eV": {"r²SCAN": 2.31}}, {"hop": 3, "between_forms": ["E", "D"], "atoms_that_move_A": [["P", 3.15], ["Ru", 1.73]], "P_at_the_top": {"height_A": -1.48, "neighbours_A": {"Ru": [2.16, 2.23, 2.24, 2.32, 2.46], "N": [2.6], "Si": [2.73]}, "next_atom_beyond_those_A": 3.2, "Voronoi_volume_A3": 14.4, "Bader_charge_e": -0.05}, "top_over_its_two_ends_eV": {"r²SCAN": [1.23, 1.28]}, "top_over_the_lowest_form_eV": {"r²SCAN": 2.35}}], "lowest_route_along_[2-1-10]": {"hops_in_a_repeat": 21, "repeat_A": {"[2-1-10]": 13.52, "[01-10]": 0.0}, "highest_hop": 3, "migration_barrier_eV": {"r²SCAN": 2.35, "PBEsol": 2.44, "RPBE": 2.29}}, "lowest_route_along_[01-10]": {"hops_in_a_repeat": 21, "repeat_A": {"[2-1-10]": 6.76, "[01-10]": 11.71}, "highest_hop": 3, "migration_barrier_eV": {"r²SCAN": 2.35, "PBEsol": 2.44, "RPBE": 2.29}}}, {"defect": "P as an interstitial, or on a site beside an interstitial Ru atom", "searched": {"PET-MAD": {"starts": 274, "forms": 90, "paths": 392}, "r²SCAN": {"forms": 8, "paths": 10, "further_tops_looked_at": 4}}, "forms": [{"form": "A", "P": {"height_A": -1.48, "neighbours_A": {"Ru": [2.14, 2.25, 2.33, 2.38, 2.52, 2.69, 2.72]}, "next_atom_beyond_those_A": 2.78, "Voronoi_volume_A3": 12.0, "from_the_nearest_Ru_site_A": 0.56, "Bader_charge_e": -0.03}, "Ru_atom_farthest_off_a_site": {"height_A": 0.48, "neighbours_A": {"P": [2.14], "N": [2.22, 2.29]}, "next_atom_beyond_those_A": 2.54, "Voronoi_volume_A3": 14.0, "from_the_nearest_Ru_site_A": 1.59}, "P_to_that_A": 2.14, "host_atoms_well_off_their_sites": 1, "over_the_lowest_form_eV": {"r²SCAN": 0.0}}, {"form": "B", "P": {"height_A": -1.52, "neighbours_A": {"Ru": [2.12, 2.2, 2.26, 2.41, 2.45, 2.47, 2.57]}, "next_atom_beyond_those_A": 2.92, "Voronoi_volume_A3": 11.6, "from_the_nearest_Ru_site_A": 0.59, "Bader_charge_e": -0.01}, "Ru_atom_farthest_off_a_site": {"height_A": 0.28, "neighbours_A": {"P": [2.12], "N": [2.12, 2.22]}, "next_atom_beyond_those_A": 2.46, "Voronoi_volume_A3": 12.6, "from_the_nearest_Ru_site_A": 1.53}, "P_to_that_A": 2.12, "host_atoms_well_off_their_sites": 1, "over_the_lowest_form_eV": {"r²SCAN": 0.24}}, {"form": "C", "P": {"height_A": -1.35, "neighbours_A": {"Ru": [2.24, 2.31, 2.4, 2.47, 2.49, 2.51, 2.57, 2.78], "N": [2.82]}, "next_atom_beyond_those_A": 2.89, "Voronoi_volume_A3": 12.3, "from_the_nearest_Ru_site_A": 0.48, "Bader_charge_e": -0.12}, "Ru_atom_farthest_off_a_site": {"height_A": 0.5, "neighbours_A": {"N": [2.11, 2.31], "P": [2.24], "Ru": [2.4], "Si": [2.57]}, "next_atom_beyond_those_A": 2.73, "Voronoi_volume_A3": 14.2, "from_the_nearest_Ru_site_A": 1.77}, "P_to_that_A": 2.24, "host_atoms_well_off_their_sites": 1, "over_the_lowest_form_eV": {"r²SCAN": 0.7}}, {"form": "D", "P": {"height_A": -1.33, "neighbours_A": {"Ru": [2.13, 2.26, 2.3, 2.32, 2.32]}, "next_atom_beyond_those_A": 2.71, "Voronoi_volume_A3": 12.5, "from_the_nearest_Ru_site_A": 0.74, "Bader_charge_e": -0.02}, "Ru_atom_farthest_off_a_site": {"height_A": 0.09, "neighbours_A": {"N": [2.0], "P": [2.13], "Ru": [2.33, 2.49], "Si": [2.5, 2.54]}, "next_atom_beyond_those_A": 2.78, "Voronoi_volume_A3": 12.6, "from_the_nearest_Ru_site_A": 1.41}, "P_to_that_A": 2.13, "host_atoms_well_off_their_sites": 1, "over_the_lowest_form_eV": {"r²SCAN": 1.16}}], "lowest_form_over_the_lowest_state_of_P_here_eV": {"r²SCAN": 1.5, "PBEsol": 1.54, "RPBE": 1.5}, "main_hops": [{"hop": 1, "between_forms": ["A", "D"], "atoms_that_move_A": [["P", 2.33], ["Ru", 1.61], ["Ru", 1.31]], "P_at_the_top": {"height_A": -1.65, "neighbours_A": {"Ru": [2.12, 2.13, 2.19, 2.21, 2.43, 2.43, 2.53]}, "next_atom_beyond_those_A": 3.18, "Voronoi_volume_A3": 10.8, "Bader_charge_e": 0.02}, "top_over_its_two_ends_eV": {"r²SCAN": [1.55, 0.39]}, "top_over_the_lowest_form_eV": {"r²SCAN": 1.55}}, {"hop": 2, "between_forms": ["B", "C"], "atoms_that_move_A": [["P", 2.19], ["Ru", 1.72], ["Ru", 1.51]], "P_at_the_top": {"height_A": -1.53, "neighbours_A": {"Ru": [2.1, 2.16, 2.22, 2.27, 2.33, 2.52, 2.63]}, "next_atom_beyond_those_A": 2.91, "Voronoi_volume_A3": 11.0, "Bader_charge_e": 0.09}, "top_over_its_two_ends_eV": {"r²SCAN": [1.37, 0.92]}, "top_over_the_lowest_form_eV": {"r²SCAN": 1.62}}, {"hop": 3, "between_forms": ["C", "D"], "atoms_that_move_A": [["Ru", 1.96], ["P", 0.87]], "P_at_the_top": {"height_A": -1.71, "neighbours_A": {"Ru": [2.06, 2.18, 2.2, 2.3]}, "next_atom_beyond_those_A": 2.55, "Voronoi_volume_A3": 11.7, "Bader_charge_e": 0.09}, "top_over_its_two_ends_eV": {"r²SCAN": [0.94, 0.47]}, "top_over_the_lowest_form_eV": {"r²SCAN": 1.63}}], "lowest_route_along_[2-1-10]": {"hops_in_a_repeat": 10, "repeat_A": {"[2-1-10]": 6.76, "[01-10]": 11.71}, "highest_hop": 3, "migration_barrier_eV": {"r²SCAN": 1.63, "PBEsol": 1.92, "RPBE": 1.48}}, "lowest_route_along_[01-10]": {"hops_in_a_repeat": 10, "repeat_A": {"[2-1-10]": 6.76, "[01-10]": 11.71}, "highest_hop": 3, "migration_barrier_eV": {"r²SCAN": 1.63, "PBEsol": 1.92, "RPBE": 1.48}}}], "result": {"in the perfect crystal": {"carried_in_r²SCAN_by": "P in place of Ru, with one Ru vacancy", "activation_energy_eV": {"r²SCAN": 3.62, "PBEsol": 3.96, "RPBE": 3.35}}, "along [2-1-10]": {"carried_in_r²SCAN_by": "P as an interstitial, or on a site beside an interstitial Ru atom", "activation_energy_eV": {"r²SCAN": 3.13, "PBEsol": 3.46, "RPBE": 2.98}}, "along [01-10]": {"carried_in_r²SCAN_by": "P as an interstitial, or on a site beside an interstitial Ru atom", "activation_energy_eV": {"r²SCAN": 3.13, "PBEsol": 3.46, "RPBE": 2.98}}, "segregation_energy_eV_negative_if_bound": {"r²SCAN": -1.96, "PBEsol": -1.91, "RPBE": -1.84}, "easiest_top_over_the_lowest_state_in_the_perfect_crystal_eV": {"r²SCAN": 1.17, "PBEsol": 1.55, "RPBE": 1.14}, "easiest_direction_less_the_perfect_crystal_eV": {"r²SCAN": -0.49, "PBEsol": -0.5, "RPBE": -0.37}, "agreement": "The methods agree on the sign. In r²SCAN, PBEsol and RPBE the activation energy is lower along the interface. They span 0.13 eV, or 26% of the largest.", "with_the_segregation_energy_counted": {"about": "That difference plus the segregation energy is the change in the activation energy of the flux of P, while it's dilute and in equilibrium with the perfect crystal. A strongly bound one soon fills its sites, and then gains less.", "easiest_direction_less_the_perfect_crystal_eV": {"r²SCAN": -2.45, "PBEsol": -2.41, "RPBE": -2.22}, "agreement": "The methods agree on the sign. In r²SCAN, PBEsol and RPBE that flux has a lower activation energy along the interface. They span 0.23 eV, or 9% of the largest."}, "log10_rates": {"about": "The common logarithm of (kT/h) exp(−E/kT), per second, with that activation energy as E. The prefactor is assumed, and entropies and correlation are left out, so it may be off by a few powers of ten.", "at_100_C": {"easiest direction": {"r²SCAN": -29.4, "PBEsol": -33.8, "RPBE": -27.4, "spread": 6.4}, "perfect crystal": {"r²SCAN": -36.0, "PBEsol": -40.6, "RPBE": -32.4, "spread": 8.2}}, "at_400_C": {"easiest direction": {"r²SCAN": -10.3, "PBEsol": -12.8, "RPBE": -9.2, "spread": 3.6}, "perfect crystal": {"r²SCAN": -14.0, "PBEsol": -16.5, "RPBE": -11.9, "spread": 4.6}}}}, "structures": {"of": "P as an interstitial, or on a site beside an interstitial Ru atom, at the interface, relaxed in r²SCAN", "cell_A": [[13.5215, 0.0, 0.0], [-6.7608, 11.71, 0.0], [0.0, 0.0, 24.551]], "interface_at_z_A": 12.28, "symbols": "Si Si Si N N N N Si Si Si N N N N Si Si Si N N N N Si Si Si N N N N Si Si Si N N N N Si Si Si N N N N Ru Ru Ru Ru Ru Ru Ru Ru Ru Ru Ru Ru Ru Ru Ru Ru Ru Ru Ru Ru Ru Ru Ru Ru Ru Si Si Si N N N N Si Si Si N N N N Si Si Si N N N N Si Si Si N N N N Si Si Si N N N N Si Si Si N N N N Si Si Si N N N N Si Si Si N N N N Si Si Si N N N N Si Si Si N N N N Si Si Si N N N N Si Si Si N N N N Si Si Si N N N N Si Si Si N N N N Si Si Si N N N N Si Si Si N N N N Si Si Si N N N N Si Si Si N N N N Ru Ru Ru Ru Ru Ru Ru Ru Ru Ru Ru Ru Ru Ru Ru Ru Ru Ru Ru Ru Ru Ru Ru Ru Ru Ru Ru Ru Ru Ru Ru Ru Ru Ru Ru Ru Ru Ru Ru Ru Ru Ru Ru Ru Ru Ru Ru Ru Ru Ru Ru Ru Ru Ru Ru Ru Ru Ru Ru Ru Ru Ru Ru Ru Ru Ru Ru Ru Ru Ru Ru Ru Ru Ru Ru Ru Ru Ru Ru Ru Ru Ru Ru Ru Ru Ru Ru Ru Ru Ru Ru Ru Ru Ru Ru Ru Ru Ru Ru Ru Ru Ru Ru Ru Ru Ru Ru Ru Ru Ru Ru Ru Ru Ru Ru Ru Ru Ru Ru Ru Ru Ru Ru Ru Ru P", "lowest_form_A": [[5.56, 6.4, 21.94], [5.19, 9.4, 21.88], [2.72, 7.6, 21.95], [4.49, 7.79, 22.01], [11.28, 1.07, 21.82], [6.95, 1.43, 21.82], [2.04, 9.21, 21.82], [-1.22, 10.32, 21.88], [5.22, 1.65, 21.95], [-4.0, 11.5, 21.94], [4.5, 0.03, 22.01], [4.53, 5.0, 21.82], [0.17, 5.33, 21.82], [2.06, 1.39, 21.82], [-1.19, 2.46, 21.95], [-1.56, 5.52, 21.94], [9.54, 3.7, 21.88], [-2.23, 3.9, 22.01], [-2.26, 8.89, 21.8], [6.95, 9.22, 21.8], [8.83, 5.32, 21.8], [7.97, 1.47, 23.22], [1.5, 10.07, 23.22], [10.8, 0.17, 23.22], [9.01, 0.0, 23.22], [2.04, 6.82, 23.37], [6.61, 6.43, 23.38], [4.72, 10.33, 23.2], [1.08, 5.34, 23.28], [1.6, 2.17, 23.28], [4.08, 4.2, 23.28], [2.25, 3.9, 23.21], [-4.5, 10.58, 23.38], [-0.18, 10.26, 23.2], [4.88, 2.63, 23.37], [7.9, 9.18, 23.23], [8.38, 6.16, 23.23], [-2.76, 8.08, 23.23], [-4.51, 7.81, 23.18], [8.97, 2.83, 23.2], [-0.17, 2.26, 23.37], [-2.11, 6.41, 23.38], [4.95, 10.17, 0.68], [10.39, 0.82, 0.84], [9.0, 3.11, 0.68], [7.59, 5.4, 0.71], [6.31, 7.77, 0.62], [-5.88, 10.24, 0.71], [-0.46, 0.89, 0.66], [-1.81, 3.14, 0.74], [-3.13, 5.49, 0.62], [-4.51, 7.81, 0.79], [-3.19, 10.16, 0.62], [2.24, 0.79, 0.64], [0.85, 3.18, 0.82], [-0.44, 5.47, 0.64], [-1.72, 7.78, 0.71], [-0.43, 10.15, 0.68], [4.94, 0.76, 0.74], [3.58, 3.05, 0.82], [2.33, 5.48, 0.82], [1.0, 7.76, 0.66], [2.27, 10.11, 0.84], [7.61, 0.78, 0.84], [6.22, 3.07, 0.66], [4.96, 5.45, 0.64], [3.63, 7.81, 0.74], [5.64, 6.4, 13.31], [5.29, 9.56, 13.3], [2.87, 7.58, 13.33], [4.64, 7.9, 13.36], [11.33, 1.23, 13.33], [6.84, 1.78, 13.36], [2.17, 9.16, 13.32], [-1.13, 10.2, 13.3], [5.08, 1.64, 13.32], [-4.01, 11.48, 13.28], [-2.2, 11.62, 13.37], [4.53, 5.04, 13.28], [0.17, 5.33, 13.23], [2.11, 1.41, 13.22], [-1.18, 2.61, 13.33], [-1.56, 5.61, 13.29], [9.44, 3.73, 13.36], [11.19, 3.99, 13.38], [-2.13, 8.8, 13.23], [7.01, 9.39, 13.22], [8.69, 5.28, 13.36], [7.95, 1.46, 14.66], [1.61, 10.1, 14.62], [10.77, 0.28, 14.63], [9.0, 0.04, 14.54], [2.28, 6.73, 14.72], [6.58, 6.43, 14.78], [4.74, 10.39, 14.71], [1.21, 5.33, 14.62], [1.58, 2.32, 14.63], [3.98, 4.14, 14.66], [2.25, 3.93, 14.54], [-4.49, 10.68, 14.74], [-0.14, 10.28, 14.71], [4.62, 2.51, 14.76], [8.01, 9.28, 14.64], [8.31, 6.25, 14.72], [-2.73, 8.0, 14.64], [-4.49, 7.85, 14.6], [9.04, 2.82, 14.78], [-0.16, 2.53, 14.73], [-2.04, 6.42, 14.75], [5.54, 6.41, 16.17], [5.23, 9.46, 16.11], [2.75, 7.64, 16.14], [4.51, 7.84, 16.12], [11.28, 1.07, 16.12], [6.98, 1.46, 16.12], [2.05, 9.26, 16.11], [-1.19, 10.3, 16.12], [5.22, 1.64, 16.16], [-4.0, 11.55, 16.15], [4.53, 0.02, 16.12], [4.52, 4.97, 16.13], [0.24, 5.37, 16.1], [2.03, 1.45, 16.1], [-1.19, 2.49, 16.15], [-1.52, 5.54, 16.15], [9.54, 3.74, 16.16], [11.29, 3.92, 16.14], [-2.23, 8.87, 16.1], [6.99, 9.28, 16.09], [8.8, 5.35, 16.15], [7.97, 1.45, 17.55], [1.55, 10.11, 17.54], [10.78, 0.21, 17.54], [9.02, 0.02, 17.53], [2.24, 6.79, 17.58], [6.54, 6.38, 17.6], [4.75, 10.31, 17.56], [1.22, 5.35, 17.54], [1.55, 2.3, 17.55], [4.01, 4.11, 17.56], [2.26, 3.92, 17.53], [-4.51, 10.7, 17.58], [-0.21, 10.28, 17.56], [4.74, 2.5, 17.6], [7.98, 9.26, 17.53], [8.3, 6.21, 17.57], [-2.74, 8.01, 17.53], [-4.5, 7.83, 17.53], [9.01, 2.88, 17.58], [-0.21, 2.47, 17.59], [-2.01, 6.4, 17.58], [5.55, 6.39, 19.04], [5.22, 9.43, 18.99], [2.75, 7.63, 19.03], [4.51, 7.82, 19.03], [11.29, 1.05, 18.98], [6.98, 1.46, 18.99], [2.02, 9.24, 18.98], [-1.21, 10.3, 18.99], [5.22, 1.63, 19.03], [-4.01, 11.53, 19.03], [4.51, 0.01, 19.03], [4.52, 4.95, 19.0], [0.23, 5.36, 18.98], [2.02, 1.43, 18.99], [-1.2, 2.49, 19.03], [-1.53, 5.53, 19.03], [9.52, 3.73, 19.01], [-2.25, 3.92, 19.04], [-2.24, 8.86, 18.97], [6.99, 9.27, 18.97], [8.78, 5.34, 18.99], [7.98, 1.44, 20.41], [1.53, 10.1, 20.41], [10.78, 0.19, 20.41], [9.02, 0.01, 20.44], [2.24, 6.77, 20.47], [6.54, 6.38, 20.48], [4.73, 10.28, 20.42], [1.21, 5.34, 20.42], [1.54, 2.29, 20.42], [4.01, 4.1, 20.42], [2.25, 3.91, 20.44], [-4.51, 10.67, 20.46], [-0.23, 10.29, 20.42], [4.74, 2.49, 20.48], [7.98, 9.24, 20.4], [8.3, 6.21, 20.41], [-2.75, 8.0, 20.4], [-4.51, 7.82, 20.42], [9.02, 2.87, 20.43], [-0.21, 2.47, 20.47], [-2.03, 6.39, 20.47], [3.63, 10.93, 2.86], [8.99, 1.58, 2.86], [7.65, 3.89, 2.76], [6.31, 6.27, 2.84], [4.98, 8.6, 2.73], [6.3, 10.94, 2.76], [11.74, 1.57, 2.78], [10.34, 3.92, 2.74], [9.01, 6.2, 2.76], [7.62, 8.61, 2.75], [-4.49, 10.91, 2.84], [0.91, 1.54, 2.78], [-0.49, 3.94, 2.8], [-1.83, 6.23, 2.84], [-3.12, 8.6, 2.76], [-1.8, 10.9, 2.74], [3.59, 1.5, 2.8], [2.25, 3.9, 2.82], [0.88, 6.24, 2.78], [-0.43, 8.58, 2.76], [0.89, 10.9, 2.86], [6.29, 1.56, 2.78], [4.96, 3.92, 2.78], [3.65, 6.26, 2.8], [2.26, 8.56, 2.78], [4.97, 10.13, 4.92], [10.37, 0.78, 4.92], [9.01, 3.13, 4.91], [7.66, 5.45, 4.9], [6.3, 7.82, 4.91], [7.65, 10.14, 4.9], [-0.46, 0.77, 4.92], [11.71, 3.11, 4.92], [10.35, 5.45, 4.91], [-4.51, 7.8, 4.9], [-3.15, 10.14, 4.92], [2.24, 0.77, 4.91], [0.88, 3.11, 4.92], [-0.46, 5.46, 4.91], [-1.8, 7.81, 4.9], [-0.47, 10.13, 4.92], [4.96, 0.76, 4.93], [3.61, 3.1, 4.92], [2.25, 5.47, 4.92], [0.9, 7.8, 4.92], [2.26, 10.13, 4.93], [7.64, 0.77, 4.92], [6.3, 3.11, 4.92], [4.96, 5.46, 4.9], [3.6, 7.81, 4.93], [3.61, 10.91, 7.08], [9.01, 1.52, 7.04], [7.66, 3.88, 7.04], [6.29, 6.24, 7.05], [4.94, 8.58, 7.07], [6.3, 10.91, 7.07], [11.74, 1.53, 7.08], [10.39, 3.89, 7.04], [9.04, 6.25, 7.01], [7.68, 8.56, 7.05], [-4.51, 10.91, 7.08], [0.9, 1.55, 7.08], [-0.44, 3.88, 7.09], [-1.81, 6.24, 7.08], [-3.18, 8.57, 7.05], [-1.8, 10.93, 7.07], [3.6, 1.56, 7.08], [2.24, 3.89, 7.04], [0.9, 6.24, 7.09], [-0.46, 8.58, 7.07], [0.89, 10.92, 7.08], [6.31, 1.56, 7.06], [4.93, 3.9, 7.06], [3.58, 6.23, 7.08], [2.23, 8.56, 7.09], [4.95, 10.12, 9.21], [10.38, 0.74, 9.21], [9.09, 3.05, 9.12], [6.32, 7.79, 9.14], [7.63, 10.08, 9.16], [-0.43, 0.73, 9.25], [-1.75, 3.06, 9.21], [10.34, 5.44, 9.17], [-4.51, 7.77, 9.25], [-3.16, 10.12, 9.16], [2.24, 0.78, 9.16], [0.89, 3.08, 9.25], [-0.44, 5.44, 9.16], [-1.84, 7.85, 9.16], [-0.45, 10.14, 9.2], [4.96, 0.84, 9.2], [3.6, 3.12, 9.24], [2.21, 5.47, 9.25], [0.85, 7.79, 9.24], [2.23, 10.13, 9.2], [7.66, 0.77, 9.21], [6.28, 3.14, 9.17], [4.92, 5.44, 9.16], [3.54, 7.76, 9.21], [3.53, 10.92, 11.26], [9.07, 1.45, 11.25], [6.98, 3.99, 12.75], [6.33, 6.23, 11.14], [4.91, 8.43, 11.22], [6.39, 10.84, 11.34], [11.72, 1.4, 11.29], [10.52, 3.88, 11.26], [8.97, 6.09, 11.34], [7.6, 8.57, 11.31], [-4.51, 10.87, 11.12], [0.96, 1.5, 11.35], [-0.37, 3.89, 11.36], [-1.87, 6.27, 11.12], [-3.13, 8.62, 11.31], [-1.86, 11.06, 11.22], [3.54, 1.65, 11.38], [2.24, 3.9, 11.25], [0.81, 6.21, 11.34], [-0.56, 8.55, 11.32], [0.92, 10.95, 11.26], [6.44, 1.66, 11.28], [4.84, 3.99, 11.37], [3.52, 6.19, 11.36], [2.12, 8.64, 11.28], [7.71, 5.48, 9.08], [7.84, 3.9, 10.79]], "top_of_the_easiest_route_A": [[5.56, 6.4, 21.94], [5.19, 9.4, 21.88], [2.72, 7.6, 21.95], [4.49, 7.79, 22.01], [11.28, 1.07, 21.82], [6.95, 1.43, 21.82], [2.04, 9.21, 21.82], [-1.22, 10.32, 21.88], [5.22, 1.65, 21.95], [-4.0, 11.5, 21.94], [4.5, 0.03, 22.01], [4.53, 5.0, 21.82], [0.17, 5.33, 21.82], [2.06, 1.39, 21.82], [-1.19, 2.46, 21.95], [-1.56, 5.52, 21.94], [9.54, 3.7, 21.88], [-2.23, 3.9, 22.01], [-2.26, 8.89, 21.8], [6.95, 9.22, 21.8], [8.83, 5.32, 21.8], [7.97, 1.47, 23.22], [1.5, 10.07, 23.22], [10.8, 0.17, 23.22], [9.01, 0.0, 23.22], [2.04, 6.82, 23.37], [6.61, 6.43, 23.38], [4.72, 10.33, 23.2], [1.08, 5.34, 23.28], [1.6, 2.17, 23.28], [4.08, 4.2, 23.28], [2.25, 3.9, 23.21], [-4.5, 10.58, 23.38], [-0.18, 10.26, 23.2], [4.88, 2.63, 23.37], [7.9, 9.18, 23.23], [8.38, 6.16, 23.23], [-2.76, 8.08, 23.23], [-4.51, 7.81, 23.18], [8.97, 2.83, 23.2], [-0.17, 2.26, 23.37], [-2.11, 6.41, 23.38], [4.95, 10.17, 0.68], [10.39, 0.82, 0.84], [9.0, 3.11, 0.68], [7.59, 5.4, 0.71], [6.31, 7.77, 0.62], [-5.88, 10.24, 0.71], [-0.46, 0.89, 0.66], [-1.81, 3.14, 0.74], [-3.13, 5.49, 0.62], [-4.51, 7.81, 0.79], [-3.19, 10.16, 0.62], [2.24, 0.79, 0.64], [0.85, 3.18, 0.82], [-0.44, 5.47, 0.64], [-1.72, 7.78, 0.71], [-0.43, 10.15, 0.68], [4.94, 0.76, 0.74], [3.58, 3.05, 0.82], [2.33, 5.48, 0.82], [1.0, 7.76, 0.66], [2.27, 10.11, 0.84], [7.61, 0.78, 0.84], [6.22, 3.07, 0.66], [4.96, 5.45, 0.64], [3.63, 7.81, 0.74], [5.64, 6.41, 13.28], [5.29, 9.57, 13.32], [2.88, 7.57, 13.33], [4.65, 7.91, 13.36], [11.15, 1.27, 13.37], [6.83, 1.4, 13.32], [2.18, 9.14, 13.32], [-1.1, 10.14, 13.3], [5.12, 1.56, 13.35], [-3.96, 11.42, 13.34], [-2.18, 11.54, 13.36], [4.51, 5.06, 13.23], [0.17, 5.34, 13.24], [2.37, 1.39, 13.5], [-1.34, 2.63, 13.42], [-1.56, 5.62, 13.28], [9.36, 3.75, 13.31], [11.13, 4.03, 13.36], [-2.15, 8.77, 13.22], [7.01, 9.4, 13.22], [8.66, 5.31, 13.23], [7.92, 1.4, 14.63], [1.6, 10.06, 14.64], [10.73, 0.26, 14.67], [8.99, 0.0, 14.59], [2.29, 6.73, 14.73], [6.56, 6.4, 14.75], [4.74, 10.39, 14.73], [1.22, 5.34, 14.64], [1.68, 2.34, 14.79], [4.02, 4.14, 14.64], [2.28, 3.95, 14.6], [-4.47, 10.63, 14.79], [-0.14, 10.2, 14.72], [4.71, 2.52, 14.74], [8.0, 9.26, 14.65], [8.28, 6.22, 14.64], [-2.75, 7.98, 14.64], [-4.5, 7.82, 14.58], [8.92, 2.85, 14.71], [-0.14, 2.51, 14.77], [-2.04, 6.4, 14.75], [5.55, 6.4, 16.16], [5.23, 9.45, 16.13], [2.76, 7.63, 16.15], [4.51, 7.83, 16.12], [11.26, 1.06, 16.14], [6.98, 1.43, 16.12], [2.05, 9.24, 16.13], [-1.19, 10.28, 16.12], [5.24, 1.64, 16.16], [-3.98, 11.52, 16.18], [4.53, 0.01, 16.12], [4.53, 4.96, 16.12], [0.24, 5.36, 16.11], [2.05, 1.43, 16.21], [-1.2, 2.46, 16.18], [-1.53, 5.52, 16.15], [9.5, 3.72, 16.12], [11.28, 3.89, 16.11], [-2.24, 8.85, 16.1], [6.99, 9.26, 16.1], [8.79, 5.34, 16.1], [7.97, 1.43, 17.55], [1.55, 10.1, 17.55], [10.77, 0.2, 17.56], [9.02, 0.0, 17.55], [2.25, 6.77, 17.59], [6.54, 6.38, 17.59], [4.75, 10.3, 17.57], [1.22, 5.34, 17.55], [1.54, 2.3, 17.61], [4.02, 4.1, 17.55], [2.26, 3.91, 17.55], [-4.51, 10.67, 17.61], [-0.22, 10.26, 17.56], [4.75, 2.5, 17.59], [7.98, 9.24, 17.54], [8.3, 6.2, 17.53], [-2.74, 8.0, 17.53], [-4.5, 7.81, 17.52], [9.0, 2.87, 17.56], [-0.22, 2.46, 17.62], [-2.02, 6.38, 17.58], [5.55, 6.38, 19.03], [5.22, 9.42, 19.0], [2.75, 7.62, 19.03], [4.51, 7.81, 19.04], [11.29, 1.04, 19.0], [6.98, 1.46, 18.98], [2.02, 9.23, 18.99], [-1.21, 10.29, 18.99], [5.22, 1.62, 19.03], [-4.01, 11.52, 19.04], [4.51, 0.01, 19.04], [4.53, 4.95, 18.99], [0.22, 5.36, 18.99], [2.02, 1.42, 19.03], [-1.21, 2.48, 19.05], [-1.54, 5.52, 19.03], [9.51, 3.72, 18.99], [-2.25, 3.91, 19.04], [-2.24, 8.84, 18.97], [6.99, 9.26, 18.97], [8.78, 5.33, 18.97], [7.98, 1.44, 20.41], [1.53, 10.1, 20.41], [10.77, 0.18, 20.42], [9.01, 0.0, 20.45], [2.24, 6.76, 20.47], [6.54, 6.38, 20.47], [4.73, 10.28, 20.42], [1.21, 5.34, 20.42], [1.54, 2.3, 20.44], [4.01, 4.1, 20.42], [2.25, 3.91, 20.45], [-4.51, 10.66, 20.48], [-0.23, 10.28, 20.42], [4.74, 2.49, 20.47], [7.98, 9.23, 20.4], [8.3, 6.2, 20.4], [-2.75, 8.0, 20.4], [-4.51, 7.81, 20.42], [9.02, 2.87, 20.42], [-0.22, 2.47, 20.48], [-2.03, 6.38, 20.47], [3.63, 10.94, 2.86], [8.99, 1.58, 2.86], [7.65, 3.89, 2.76], [6.31, 6.27, 2.84], [4.99, 8.6, 2.73], [6.3, 10.94, 2.76], [11.73, 1.58, 2.78], [10.34, 3.92, 2.73], [9.01, 6.2, 2.76], [7.62, 8.61, 2.75], [-4.48, 10.91, 2.83], [0.92, 1.54, 2.78], [-0.49, 3.94, 2.8], [-1.83, 6.24, 2.84], [-3.12, 8.61, 2.75], [-1.8, 10.9, 2.73], [3.6, 1.51, 2.8], [2.25, 3.91, 2.82], [0.88, 6.25, 2.77], [-0.43, 8.59, 2.76], [0.89, 10.9, 2.86], [6.29, 1.57, 2.78], [4.97, 3.93, 2.78], [3.66, 6.27, 2.81], [2.26, 8.57, 2.78], [4.96, 10.13, 4.91], [10.36, 0.79, 4.93], [9.01, 3.14, 4.92], [7.66, 5.46, 4.9], [6.3, 7.82, 4.92], [7.65, 10.14, 4.88], [-0.46, 0.78, 4.91], [11.7, 3.13, 4.91], [10.35, 5.45, 4.91], [-4.51, 7.8, 4.9], [-3.14, 10.14, 4.91], [2.25, 0.77, 4.9], [0.89, 3.12, 4.9], [-0.46, 5.47, 4.9], [-1.8, 7.81, 4.9], [-0.47, 10.14, 4.92], [4.97, 0.76, 4.92], [3.62, 3.12, 4.9], [2.25, 5.48, 4.92], [0.9, 7.81, 4.92], [2.26, 10.13, 4.93], [7.65, 0.78, 4.93], [6.31, 3.12, 4.92], [4.96, 5.47, 4.91], [3.61, 7.81, 4.93], [3.6, 10.92, 7.08], [9.02, 1.56, 7.08], [7.67, 3.9, 7.06], [6.32, 6.24, 7.08], [4.94, 8.58, 7.06], [6.3, 10.89, 7.03], [11.71, 1.57, 7.04], [10.37, 3.88, 7.07], [9.02, 6.26, 7.04], [7.67, 8.58, 7.04], [-4.52, 10.87, 7.02], [0.9, 1.57, 7.04], [-0.46, 3.9, 7.06], [-1.8, 6.26, 7.08], [-3.16, 8.58, 7.04], [-1.8, 10.94, 7.06], [3.66, 1.62, 7.02], [2.27, 3.91, 7.02], [0.91, 6.24, 7.07], [-0.46, 8.6, 7.07], [0.9, 10.93, 7.08], [6.32, 1.58, 7.08], [4.95, 3.91, 7.08], [3.59, 6.24, 7.09], [2.24, 8.58, 7.09], [4.94, 10.14, 9.21], [10.36, 0.77, 9.21], [9.02, 3.11, 9.21], [7.72, 5.46, 9.15], [6.32, 7.82, 9.15], [7.62, 10.1, 9.15], [-0.53, 0.69, 9.12], [-1.75, 3.07, 9.21], [10.34, 5.47, 9.14], [-4.5, 7.81, 9.23], [-3.17, 10.13, 9.15], [2.38, 0.73, 9.01], [0.92, 3.16, 9.15], [-0.44, 5.46, 9.15], [-1.83, 7.86, 9.15], [-0.45, 10.16, 9.21], [4.97, 0.86, 9.2], [3.64, 3.15, 9.27], [2.22, 5.48, 9.26], [0.86, 7.81, 9.24], [2.23, 10.14, 9.21], [7.67, 0.79, 9.21], [6.32, 3.16, 9.24], [4.93, 5.45, 9.16], [3.54, 7.77, 9.22], [3.53, 10.93, 11.26], [9.05, 1.5, 11.27], [7.68, 4.01, 11.32], [6.36, 6.27, 11.11], [4.91, 8.49, 11.21], [6.34, 10.83, 11.43], [11.69, 1.41, 11.32], [10.49, 3.91, 11.22], [9.03, 6.19, 11.3], [7.61, 8.6, 11.31], [-4.53, 10.92, 11.16], [-0.38, 3.95, 11.33], [-1.83, 6.26, 11.1], [-3.14, 8.66, 11.31], [-1.89, 11.04, 11.21], [3.6, 1.67, 11.4], [2.24, 3.88, 11.28], [0.82, 6.23, 11.34], [-0.56, 8.56, 11.33], [0.93, 10.97, 11.27], [6.4, 1.64, 11.28], [4.99, 4.01, 11.35], [3.52, 6.13, 11.4], [2.12, 8.65, 11.29], [0.62, 1.78, 12.54], [0.99, 1.35, 10.56]]}, "run_times": ["search for forms and paths on the learned potential PET-MAD, 31 runs (95 to 319 atoms): 2 to 7,360 s each on 8 vCPUs (AMD EPYC, Intel Xeon).", "search for forms and paths on the learned potential PET-MAD, 2 runs (317 to 319 atoms): 15,451 to 18,545 s each on 16 vCPUs (AMD EPYC).", "force constants on the learned potential PET-MAD, from which DFT's optimiser starts, 21 runs (317 to 319 atoms): 123 to 676 s each on 8 vCPUs (AMD EPYC, Intel Xeon).", "r²SCAN relaxations of forms, paths and saddles in the DFT code, 28 runs (317 to 319 atoms): 14 to 307 s each on one H100.", "r²SCAN single point, with a search for lower electronic states, in the DFT code, 16 runs (317 to 319 atoms): 102 to 156 s each on one H100.", "PBEsol stresses of the perfect crystal, for its lattice, in the DFT code (2 atoms): 13 s on 16 vCPUs (AMD EPYC).", "PBEsol single point, with a search for lower electronic states, in the DFT code, 8 runs (317 to 319 atoms): 57 to 64 s each on one H100.", "RPBE stresses of the perfect crystal, for its lattice, in the DFT code (2 atoms): 13 s on 16 vCPUs (AMD EPYC).", "RPBE single point, with a search for lower electronic states, in the DFT code, 8 runs (317 to 319 atoms): 58 to 75 s each on one H100.", "r²SCAN single point, with a search for lower electronic states, in the DFT code (318 atoms): 100 s on one H200.", "PBEsol single point, with a search for lower electronic states, in the DFT code (318 atoms): 60 s on one H200.", "RPBE single point, with a search for lower electronic states, in the DFT code (318 atoms): 60 s on one H200.", "r²SCAN relaxations of forms, paths and saddles in the DFT code, 13 runs (95 to 97 atoms): 150 to 1,717 s each on 8 vCPUs (AMD EPYC, Intel Xeon).", "r²SCAN single point, with a search for lower electronic states, in the DFT code, 9 runs (95 to 97 atoms): 584 to 1,173 s each on 8 vCPUs (AMD EPYC, AMD EPYC 9755, Intel Xeon).", "PBEsol single point, with a search for lower electronic states, in the DFT code, 6 runs (95 to 97 atoms): 355 to 743 s each on 8 vCPUs (AMD EPYC, AMD EPYC 9755, Intel Xeon).", "RPBE single point, with a search for lower electronic states, in the DFT code, 6 runs (95 to 97 atoms): 338 to 1,301 s each on 8 vCPUs (AMD EPYC, AMD EPYC 9755, Intel Xeon)."]}